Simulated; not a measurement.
{"pair": "Pd–Cs", "atomic_numbers": [46, 55], "series": ["Short-range repulsion between Pd and another atom", "Short-range repulsion between Cs and another atom"], "about": "The energy of two neutral atoms as they're pushed together, over that of the separate atoms in the same method. It sets how an ion scatters and slows in plasma etching, sputtering and implantation. Each value is that of the lowest electronic state found with the nuclei at rest. A real collision can be too fast to stay in that state, and can eject electrons, and in a solid the neighbours change the last few eV.", "method": "All-electron calculations in PySCF, spin-unrestricted, with scalar relativity (spin-free X2C), Gaussian nuclei, density fitting and no spin–orbit coupling. The basis is Dyall's uncontracted all-electron triple-zeta one, to which we added even-tempered diffuse functions, and d and f functions in its gaps. It has no counterpoise correction. Of the functionals, r²SCAN is the main one, and only ωB97M-V has a term for dispersion.", "search": "At each distance r²SCAN searched the spins and the numbers of filled σ, π, δ and φ orbitals, in the like double-zeta basis, with real orbitals and the symmetry C2v. It moved one electron at a time, tried the neighbouring distances' configurations and orbitals, and tried opposite spins on the two atoms. The other methods ranked up to twelve of its configurations within 2 eV of its lowest, in that basis. Its own lowest few and each of theirs were then run in the triple-zeta basis, where each method gives its lowest. They all start from r²SCAN's orbitals, so they can miss a state that it puts higher or lacks, as where Hartree–Fock would part the two spins further, or slide into another of the same symmetry. No solution's stability was tested, so one may be a saddle point, and too high. For each free atom, up to eight within 2 eV were run in every method. A d-block atom was also run from every high-spin filling of its s and d orbitals, and of their hybrids. Under about 100 eV, Hartree–Fock then made a like search of its own for the pair, and gives the lower of its two results. MP2 and CCSD(T) weren't run on that search's states.", "correlated_methods": "CCSD(T) is unrestricted MP2 in the triple-zeta basis, plus the difference between CCSD(T) and MP2 in the double-zeta one, without its highest empty orbitals. For the pair it's the lowest over the configurations that are lowest in r²SCAN, ωB97M-V or MP2. A run with an amplitude over 0.6 has broken down, and isn't counted, for the pair or for an atom. CCSD(T) also needs the same Hartree–Fock determinant in both bases. So under 100 eV it isn't given where a jump in the difference between their MP2 correlation energies suggests otherwise, as at about 0.2% of points. MP2 and CCSD(T) correlate the outer 19 of the 101 electrons, and are given only at distances where a gap still lies between those and the rest. In MP2 tests of four heavy pairs that freeze shallow shells, that raised the repulsion by up to 4% at 20 to 110 eV, and by up to 16% at a few eV.", "formulas": "ZBL, Kr–C and Molière aren't calculations of this pair. They're the general screened Coulomb formulas that simulators of sputtering and implantation use, with the last two on Firsov's screening length, as in SDTrimSP's manual (Mutzke et al., report IPP 2019-02).", "numerical_checks": "A sample of 89 pairs was searched again, about twice as widely. Atoms with open d shells are the hardest to search, and there is one such atom in 39 of those pairs, and two in 14. Of the sample's 1845 distances, the second search was over 0.05 eV lower at 5 (at worst by 0.08 eV, for Mg–La at 2.2 Å, or 4% of its energy of 2.11 eV), and the first at 4 (at worst by 0.12 eV, for Br–Zr at 2 Å, or 7.1% of its energy of -1.67 eV). At 24 test geometries of 12 pairs, a much finer grid, exact integrals on the same density, and dropping fewer nearly dependent functions each moved r²SCAN's repulsion by at most 0.004 eV, and at most 0.7%.", "lab_check": "This sort of pair hasn't been checked against measurements, which we have only for pairs of noble gases. Pairs of noble gases missed our check against 26 curves of 14 pairs, which were fitted to the scattering of fast beams between 1954 and 1974, and mostly come from one review (Leonas, Sov. Phys. Usp. 15, 266 (1973)). At the middles of those curves, from 0.4 to 78 eV, r²SCAN's closest approach is off by a mean 5.4% (the mark was 5%, the signed mean is +3.7% and the worst 13%), CCSD(T)'s by 5.4% and the ZBL formula's by 9.7%. In its changes between pairs, of a mean 0.61 Å, r²SCAN is off by 21% (the mark was a third), with the right sign in 219 of the 222 over 0.1 Å.", "doubts": ["Some of these results are doubtful; see the notes after them."], "free_atoms_in_r²SCAN": {"Pd": {"spin": 0, "highest_filled_level_eV": -4.03, "spin_in_other_methods": {"Hartree–Fock": 2}}, "Cs": {"spin": 1, "highest_filled_level_eV": -2.32}}, "energies_eV": [{"distance_Å": 0.35, "r²SCAN": 9258.5, "LDA": 9233.3, "PBE0": 9253.3, "ωB97M-V": 9259.1, "Hartree–Fock": 9273.5, "ZBL": 9674.1, "Kr–C": 8919.8, "Molière": 10087.7}, {"distance_Å": 0.4, "r²SCAN": 6431.1, "LDA": 6410.9, "PBE0": 6428.0, "ωB97M-V": 6432.8, "Hartree–Fock": 6446.3, "ZBL": 6670.0, "Kr–C": 6106.7, "Molière": 7222.7}, {"distance_Å": 0.45, "r²SCAN": 4656.0, "LDA": 4638.3, "PBE0": 4654.2, "ωB97M-V": 4658.4, "Hartree–Fock": 4673.8, "MP2": 4669.9, "CCSD(T)": 4670.9, "ZBL": 4728.6, "Kr–C": 4293.0, "Molière": 5282.2}, {"distance_Å": 0.5, "r²SCAN": 3450.6, "LDA": 3434.0, "PBE0": 3449.2, "ωB97M-V": 3453.2, "Hartree–Fock": 3470.7, "MP2": 3466.2, "CCSD(T)": 3467.8, "ZBL": 3428.9, "Kr–C": 3085.0, "Molière": 3923.7}, {"distance_Å": 0.6, "r²SCAN": 1949.9, "LDA": 1936.9, "PBE0": 1949.3, "ωB97M-V": 1952.8, "Hartree–Fock": 1968.7, "MP2": 1961.4, "CCSD(T)": 1962.4, "ZBL": 1900.2, "Kr–C": 1678.7, "Molière": 2237.7}, {"distance_Å": 0.7, "r²SCAN": 1131.9, "LDA": 1122.0, "PBE0": 1132.2, "ωB97M-V": 1135.0, "Hartree–Fock": 1147.1, "MP2": 1140.6, "CCSD(T)": 1142.1, "ZBL": 1110.0, "Kr–C": 963.3, "Molière": 1316.0}, {"distance_Å": 0.8, "r²SCAN": 697.8, "LDA": 690.1, "PBE0": 698.3, "ωB97M-V": 700.7, "Hartree–Fock": 710.9, "MP2": 705.5, "CCSD(T)": 706.3, "ZBL": 674.3, "Kr–C": 574.4, "Molière": 790.7}, {"distance_Å": 0.9, "r²SCAN": 443.3, "LDA": 436.9, "PBE0": 443.8, "ωB97M-V": 445.9, "Hartree–Fock": 455.6, "MP2": 448.6, "CCSD(T)": 449.9, "ZBL": 422.6, "Kr–C": 352.2, "Molière": 482.8}, {"distance_Å": 1.0, "r²SCAN": 278.4, "LDA": 273.7, "PBE0": 279.0, "ωB97M-V": 280.6, "Hartree–Fock": 287.9, "MP2": 282.1, "CCSD(T)": 283.3, "ZBL": 271.8, "Kr–C": 220.5, "Molière": 298.5}, {"distance_Å": 1.1, "r²SCAN": 174.6, "LDA": 171.1, "PBE0": 175.0, "ωB97M-V": 176.4, "Hartree–Fock": 181.5, "MP2": 177.0, "CCSD(T)": 177.9, "ZBL": 178.8, "Kr–C": 140.1, "Molière": 186.4}, {"distance_Å": 1.2, "r²SCAN": 109.8, "LDA": 107.1, "PBE0": 110.3, "ωB97M-V": 111.3, "Hartree–Fock": 115.1, "MP2": 111.3, "CCSD(T)": 112.0, "ZBL": 120.0, "Kr–C": 90.15, "Molière": 117.4}, {"distance_Å": 1.3, "r²SCAN": 69.29, "LDA": 67.23, "PBE0": 69.77, "ωB97M-V": 70.64, "Hartree–Fock": 73.66, "MP2": 70.21, "CCSD(T)": 70.86, "ZBL": 82.08, "Kr–C": 58.52, "Molière": 74.43}, {"distance_Å": 1.4, "r²SCAN": 43.69, "LDA": 42.02, "PBE0": 44.17, "ωB97M-V": 44.93, "Hartree–Fock": 47.47, "MP2": 44.24, "CCSD(T)": 44.87, "ZBL": 57.08, "Kr–C": 38.27, "Molière": 47.48}, {"distance_Å": 1.5, "r²SCAN": 27.24, "LDA": 25.84, "PBE0": 27.73, "ωB97M-V": 28.4, "Hartree–Fock": 30.65, "MP2": 27.58, "CCSD(T)": 28.19, "ZBL": 40.3, "Kr–C": 25.18, "Molière": 30.44}, {"distance_Å": 1.6, "r²SCAN": 16.56, "LDA": 15.34, "PBE0": 17.04, "ωB97M-V": 17.65, "Hartree–Fock": 19.73, "MP2": 16.78, "CCSD(T)": 17.37, "ZBL": 28.85, "Kr–C": 16.65, "Molière": 19.61}, {"distance_Å": 1.8, "r²SCAN": 5.073, "LDA": 4.129, "PBE0": 5.576, "ωB97M-V": 6.089, "Hartree–Fock": 7.952, "MP2": 5.243, "CCSD(T)": 5.761, "ZBL": 15.32, "Kr–C": 7.373, "Molière": 8.225}, {"distance_Å": 2.0, "r²SCAN": 0.393, "LDA": -0.377, "PBE0": 0.902, "ωB97M-V": 1.353, "Hartree–Fock": 3.069, "MP2": 0.631, "CCSD(T)": 1.037, "ZBL": 8.463, "Kr–C": 3.308, "Molière": 3.493}, {"distance_Å": 2.2, "r²SCAN": -1.333, "LDA": -1.985, "PBE0": -0.837, "ωB97M-V": -0.429, "Hartree–Fock": 1.144, "MP2": -0.983, "CCSD(T)": -0.711, "ZBL": 4.816, "Kr–C": 1.499, "Molière": 1.499}, {"distance_Å": 2.4, "r²SCAN": -1.856, "LDA": -2.417, "PBE0": -1.392, "ωB97M-V": -1.021, "Hartree–Fock": 0.395, "MP2": -1.39, "CCSD(T)": -1.257, "ZBL": 2.803, "Kr–C": 0.685, "Molière": 0.648}], "closest_approach": {"about": "The turning point of a head-on collision with that energy in the centre-of-mass frame, by interpolating each method's energies.", "values": [{"energy_eV": 1, "distance_Å": {"r²SCAN": 1.959, "LDA": 1.915, "PBE0": 1.993, "ωB97M-V": 2.027, "Hartree–Fock": 2.226, "MP2": 1.973, "CCSD(T)": 2.003, "ZBL": 2.798, "Kr–C": 2.303, "Molière": 2.296}, "formulas'_errors_in_%_of_r²SCAN's_distance": {"ZBL": 42.8, "Kr–C": 17.6, "Molière": 17.2}, "of_the_methods_but_Hartree–Fock": {"spread_in_%_of_r²SCAN's_distance": 5.7, "against_ZBL": "all stop the atoms closer together"}}, {"energy_eV": 3, "distance_Å": {"r²SCAN": 1.867, "LDA": 1.836, "PBE0": 1.887, "ωB97M-V": 1.907, "Hartree–Fock": 2.005, "MP2": 1.874, "CCSD(T)": 1.893, "ZBL": 2.375, "Kr–C": 2.025, "Molière": 2.036}, "formulas'_errors_in_%_of_r²SCAN's_distance": {"ZBL": 27.2, "Kr–C": 8.4, "Molière": 9.1}, "of_the_methods_but_Hartree–Fock": {"spread_in_%_of_r²SCAN's_distance": 3.8, "against_ZBL": "all stop the atoms closer together"}}, {"energy_eV": 10, "distance_Å": {"r²SCAN": 1.692, "LDA": 1.674, "PBE0": 1.701, "ωB97M-V": 1.711, "Hartree–Fock": 1.75, "MP2": 1.695, "CCSD(T)": 1.705, "ZBL": 1.943, "Kr–C": 1.725, "Molière": 1.755}, "formulas'_errors_in_%_of_r²SCAN's_distance": {"ZBL": 14.8, "Kr–C": 1.9, "Molière": 3.7}, "of_the_methods_but_Hartree–Fock": {"spread_in_%_of_r²SCAN's_distance": 2.2, "against_ZBL": "all stop the atoms closer together"}}, {"energy_eV": 30, "distance_Å": {"r²SCAN": 1.48, "LDA": 1.47, "PBE0": 1.483, "ωB97M-V": 1.488, "Hartree–Fock": 1.505, "MP2": 1.482, "CCSD(T)": 1.487, "ZBL": 1.588, "Kr–C": 1.458, "Molière": 1.503}, "formulas'_errors_in_%_of_r²SCAN's_distance": {"ZBL": 7.3, "Kr–C": -1.5, "Molière": 1.6}, "of_the_methods_but_Hartree–Fock": {"spread_in_%_of_r²SCAN's_distance": 1.2, "against_ZBL": "all stop the atoms closer together"}}, {"energy_eV": 100, "distance_Å": {"r²SCAN": 1.22, "LDA": 1.215, "PBE0": 1.221, "ωB97M-V": 1.223, "Hartree–Fock": 1.231, "MP2": 1.223, "CCSD(T)": 1.225, "ZBL": 1.247, "Kr–C": 1.176, "Molière": 1.235}, "formulas'_errors_in_%_of_r²SCAN's_distance": {"ZBL": 2.2, "Kr–C": -3.6, "Molière": 1.2}, "of_the_methods_but_Hartree–Fock": {"spread_in_%_of_r²SCAN's_distance": 0.8, "against_ZBL": "all stop the atoms closer together"}}, {"energy_eV": 300, "distance_Å": {"r²SCAN": 0.984, "LDA": 0.98, "PBE0": 0.984, "ωB97M-V": 0.986, "Hartree–Fock": 0.991, "MP2": 0.987, "CCSD(T)": 0.988, "ZBL": 0.977, "Kr–C": 0.934, "Molière": 0.999}, "formulas'_errors_in_%_of_r²SCAN's_distance": {"ZBL": -0.7, "Kr–C": -5.1, "Molière": 1.5}, "of_the_methods_but_Hartree–Fock": {"spread_in_%_of_r²SCAN's_distance": 0.7, "against_ZBL": "all stop the atoms farther apart"}}, {"energy_eV": 1000, "distance_Å": {"r²SCAN": 0.725, "LDA": 0.723, "PBE0": 0.725, "ωB97M-V": 0.725, "Hartree–Fock": 0.728, "MP2": 0.726, "CCSD(T)": 0.727, "ZBL": 0.72, "Kr–C": 0.693, "Molière": 0.753}, "formulas'_errors_in_%_of_r²SCAN's_distance": {"ZBL": -0.6, "Kr–C": -4.4, "Molière": 4.0}, "of_the_methods_but_Hartree–Fock": {"spread_in_%_of_r²SCAN's_distance": 0.5, "against_ZBL": "all stop the atoms farther apart"}}, {"energy_eV": 3000, "distance_Å": {"r²SCAN": 0.524, "LDA": 0.523, "PBE0": 0.524, "ωB97M-V": 0.524, "Hartree–Fock": 0.525, "MP2": 0.525, "CCSD(T)": 0.525, "ZBL": 0.522, "Kr–C": 0.504, "Molière": 0.547}, "formulas'_errors_in_%_of_r²SCAN's_distance": {"ZBL": -0.4, "Kr–C": -3.7, "Molière": 4.4}, "of_the_methods_but_Hartree–Fock": {"spread_in_%_of_r²SCAN's_distance": 0.4, "against_ZBL": "all stop the atoms farther apart"}}]}, "momentum_transfer_cross_section": {"about": "The classical scattering integral of 1 − cos θ over the impact area, at that energy in the centre-of-mass frame, by our own quadrature. A calculated curve counts only where it's positive, so the pair's attraction is left out. The nuclear stopping is the energy that the moving atom loses to one at rest, integrated over the impact area, and so is that area times half its loss in a head-on collision. It's for the elements' mean masses, and leaves out electronic stopping.", "values": [{"energy_eV": 100, "area_Å²": {"r²SCAN": 5.3, "LDA": 5.26, "PBE0": 5.31, "ωB97M-V": 5.33, "Hartree–Fock": 5.39, "MP2": 5.32, "CCSD(T)": 5.34, "ZBL": 5.64, "Kr–C": 4.95, "Molière": 5.38}, "formulas'_errors_in_%_of_r²SCAN's_area": {"ZBL": 6.3, "Kr–C": -6.7, "Molière": 1.5}, "nuclear_stopping": {"Pd on Cs": {"energy_in_the_laboratory_eV": 180, "eV_Å²": {"r²SCAN": 472.0, "ZBL": 502.0}}, "Cs on Pd": {"energy_in_the_laboratory_eV": 225, "eV_Å²": {"r²SCAN": 589.0, "ZBL": 626.0}}}}, {"energy_eV": 300, "area_Å²": {"r²SCAN": 3.54, "LDA": 3.51, "PBE0": 3.54, "ωB97M-V": 3.55, "Hartree–Fock": 3.58, "MP2": 3.56, "CCSD(T)": 3.56, "ZBL": 3.53, "Kr–C": 3.2, "Molière": 3.61}, "formulas'_errors_in_%_of_r²SCAN's_area": {"ZBL": -0.2, "Kr–C": -9.4, "Molière": 2.2}, "nuclear_stopping": {"Pd on Cs": {"energy_in_the_laboratory_eV": 540, "eV_Å²": {"r²SCAN": 944.0, "ZBL": 941.0}}, "Cs on Pd": {"energy_in_the_laboratory_eV": 675, "eV_Å²": {"r²SCAN": 1180.0, "ZBL": 1180.0}}}}, {"energy_eV": 1000, "area_Å²": {"r²SCAN": 2.03, "LDA": 2.02, "PBE0": 2.03, "ωB97M-V": 2.03, "Hartree–Fock": 2.05, "MP2": 2.04, "CCSD(T)": 2.04, "ZBL": 1.98, "Kr–C": 1.83, "Molière": 2.14}, "formulas'_errors_in_%_of_r²SCAN's_area": {"ZBL": -2.5, "Kr–C": -9.9, "Molière": 5.5}, "nuclear_stopping": {"Pd on Cs": {"energy_in_the_laboratory_eV": 1801, "eV_Å²": {"r²SCAN": 1810.0, "ZBL": 1760.0}}, "Cs on Pd": {"energy_in_the_laboratory_eV": 2249, "eV_Å²": {"r²SCAN": 2260.0, "ZBL": 2200.0}}}}, {"energy_eV": 3000, "area_Å²": {"r²SCAN": 1.1, "LDA": 1.09, "PBE0": 1.1, "ωB97M-V": 1.1, "Hartree–Fock": 1.1, "MP2": 1.1, "CCSD(T)": 1.1, "ZBL": 1.08, "Kr–C": 1.01, "Molière": 1.19}, "formulas'_errors_in_%_of_r²SCAN's_area": {"ZBL": -1.7, "Kr–C": -8.4, "Molière": 8.7}, "nuclear_stopping": {"Pd on Cs": {"energy_in_the_laboratory_eV": 5402, "eV_Å²": {"r²SCAN": 2930.0, "ZBL": 2880.0}}, "Cs on Pd": {"energy_in_the_laboratory_eV": 6747, "eV_Å²": {"r²SCAN": 3660.0, "ZBL": 3600.0}}}}]}, "electronic_states": {"about": "In r²SCAN. The screening is the energy as a share of the bare nuclei's repulsion. The spin is the excess of electrons with one spin over those with the other, or 2S. Where S² is well over S(S + 1), the determinant mixes several spin states, and its spin needn't be the true ground state's. Other methods' spins are given where their lowest configuration's differs. A dipole is positive if the second atom's end is. The next configuration's energy is over the lowest's, and is given only where one that was run lies within 1 eV. It has to differ in its numbers of σ, π, δ or φ electrons, or of doubly filled orbitals.", "values": [{"distance_Å": 0.35, "screening": 0.0889, "electrons": "37 σ, 40 π, 20 δ, 4 φ", "spin": 1, "S²": 0.75, "highest_filled_level_eV": -5.41, "dipole_D": -1.41, "starts_tried": 5}, {"distance_Å": 0.4, "screening": 0.0706, "electrons": "37 σ, 40 π, 20 δ, 4 φ", "spin": 1, "S²": 0.75, "highest_filled_level_eV": -5.3, "dipole_D": -1.35, "starts_tried": 6}, {"distance_Å": 0.45, "screening": 0.0575, "electrons": "37 σ, 40 π, 20 δ, 4 φ", "spin": 1, "S²": 0.75, "highest_filled_level_eV": -4.63, "dipole_D": -0.34, "starts_tried": 7}, {"distance_Å": 0.5, "screening": 0.0474, "electrons": "37 σ, 40 π, 20 δ, 4 φ", "spin": 1, "S²": 0.75, "highest_filled_level_eV": -4.27, "dipole_D": 0.96, "starts_tried": 17}, {"distance_Å": 0.6, "screening": 0.0321, "electrons": "38 σ, 42 π, 20 δ, 1 φ", "spin": 3, "S²": 3.76, "highest_filled_level_eV": -5.21, "dipole_D": -1.49, "next_configuration_eV": 0.54, "starts_tried": 25}, {"distance_Å": 0.7, "screening": 0.0217, "electrons": "39 σ, 44 π, 18 δ", "spin": 3, "S²": 3.76, "highest_filled_level_eV": -3.26, "dipole_D": 2.54, "next_configuration_eV": 0.11, "starts_tried": 25}, {"distance_Å": 0.8, "screening": 0.0153, "electrons": "39 σ, 45 π, 17 δ", "spin": 3, "S²": 3.76, "highest_filled_level_eV": -2.67, "dipole_D": 0.73, "spin_in_other_methods": {"LDA": 1}, "next_configuration_eV": 0.16, "starts_tried": 24}, {"distance_Å": 0.9, "screening": 0.011, "electrons": "41 σ, 44 π, 16 δ", "spin": 1, "S²": 0.76, "highest_filled_level_eV": -2.27, "dipole_D": -1.82, "next_configuration_eV": 0.81, "starts_tried": 14}, {"distance_Å": 1.0, "screening": 0.00764, "electrons": "41 σ, 44 π, 16 δ", "spin": 1, "S²": 0.76, "highest_filled_level_eV": -2.5, "dipole_D": 1.08, "starts_tried": 7}, {"distance_Å": 1.1, "screening": 0.00527, "electrons": "41 σ, 44 π, 16 δ", "spin": 1, "S²": 0.75, "highest_filled_level_eV": -2.69, "dipole_D": 2.22, "starts_tried": 6}, {"distance_Å": 1.2, "screening": 0.00362, "electrons": "41 σ, 44 π, 16 δ", "spin": 1, "S²": 0.75, "highest_filled_level_eV": -2.84, "dipole_D": 2.86, "starts_tried": 6}, {"distance_Å": 1.3, "screening": 0.00247, "electrons": "41 σ, 44 π, 16 δ", "spin": 1, "S²": 0.75, "highest_filled_level_eV": -2.92, "dipole_D": 3.28, "starts_tried": 6}, {"distance_Å": 1.4, "screening": 0.00168, "electrons": "41 σ, 44 π, 16 δ", "spin": 1, "S²": 0.75, "highest_filled_level_eV": -2.95, "dipole_D": 3.65, "starts_tried": 6}, {"distance_Å": 1.5, "screening": 0.00112, "electrons": "41 σ, 44 π, 16 δ", "spin": 1, "S²": 0.75, "highest_filled_level_eV": -2.95, "dipole_D": 4.03, "starts_tried": 6}, {"distance_Å": 1.6, "screening": 0.000727, "electrons": "41 σ, 44 π, 16 δ", "spin": 1, "S²": 0.75, "highest_filled_level_eV": -2.94, "dipole_D": 4.44, "starts_tried": 6}, {"distance_Å": 1.8, "screening": 0.000251, "electrons": "41 σ, 44 π, 16 δ", "spin": 1, "S²": 0.75, "highest_filled_level_eV": -2.92, "dipole_D": 5.21, "starts_tried": 6}, {"distance_Å": 2.0, "screening": 2.16e-05, "electrons": "41 σ, 44 π, 16 δ", "spin": 1, "S²": 0.75, "highest_filled_level_eV": -2.93, "dipole_D": 5.83, "starts_tried": 6}, {"distance_Å": 2.2, "screening": -8.05e-05, "electrons": "41 σ, 44 π, 16 δ", "spin": 1, "S²": 0.75, "highest_filled_level_eV": -2.96, "dipole_D": 6.27, "starts_tried": 9}, {"distance_Å": 2.4, "screening": -0.000122, "electrons": "41 σ, 44 π, 16 δ", "spin": 1, "S²": 0.75, "highest_filled_level_eV": -2.98, "dipole_D": 6.61, "starts_tried": 13}]}, "convergence_with_the_basis": [{"distance_Å": 0.5, "r²SCAN_eV": {"double_zeta": 3502.7, "triple_zeta": 3450.6, "quadruple_zeta": 3427.6}, "triple_over_quadruple_in_%": 0.7}, {"distance_Å": 1.0, "r²SCAN_eV": {"double_zeta": 285.3, "triple_zeta": 278.4, "quadruple_zeta": 277.2}, "triple_over_quadruple_in_%": 0.4}, {"distance_Å": 1.5, "r²SCAN_eV": {"double_zeta": 28.01, "triple_zeta": 27.24, "quadruple_zeta": 27.01}, "triple_over_quadruple_in_%": 0.9}, {"distance_Å": 1.8, "r²SCAN_eV": {"double_zeta": 5.291, "triple_zeta": 5.073, "quadruple_zeta": 4.971}, "triple_over_quadruple_in_%": 2.1}], "against_VASP": {"about": "How close VASP's PAW files can come. These are other runs than those above: r²SCAN without spin and with Fermi smearing of 0.3 eV, for the pair and its atoms, so that both codes treat spin and occupations alike. The values are free energies. VASP had its PBE-made files, a cubic box of 11 Å and the stated cutoff. Its error is against PySCF with all electrons, and includes those of its frozen cores, its overlapping spheres, its cutoff and its box, and that of PySCF's basis. The box's reached 3.5% in tests with Cs, at 3 eV. VASP's error is given as a percentage only where the all-electron repulsion is over 3 eV. A null is a run that didn't converge or finish, as VASP's may not where its spheres overlap far.", "values": [{"distance_Å": 1.1, "all_electrons_eV": 174.9, "VASP_eV": {"Pd and Cs_sv at 400 eV": 160.0, "Pd_pv and Cs_sv at 400 eV": 198.6, "Pd_sv_GW and Cs_sv_GW at 900 eV": 202.3}, "error_in_%": {"Pd and Cs_sv at 400 eV": -8.5, "Pd_pv and Cs_sv at 400 eV": 13.5, "Pd_sv_GW and Cs_sv_GW at 900 eV": 15.7}}, {"distance_Å": 1.2, "all_electrons_eV": 110.1, "VASP_eV": {"Pd and Cs_sv at 400 eV": 111.2, "Pd_pv and Cs_sv at 400 eV": 131.8, "Pd_sv_GW and Cs_sv_GW at 900 eV": 140.8}, "error_in_%": {"Pd and Cs_sv at 400 eV": 1.0, "Pd_pv and Cs_sv at 400 eV": 19.7, "Pd_sv_GW and Cs_sv_GW at 900 eV": 27.8}}, {"distance_Å": 1.3, "all_electrons_eV": 69.7, "VASP_eV": {"Pd and Cs_sv at 400 eV": 76.16, "Pd_pv and Cs_sv at 400 eV": 86.26, "Pd_sv_GW and Cs_sv_GW at 900 eV": 95.86}, "error_in_%": {"Pd and Cs_sv at 400 eV": 9.3, "Pd_pv and Cs_sv at 400 eV": 23.8, "Pd_sv_GW and Cs_sv_GW at 900 eV": 37.5}}, {"distance_Å": 1.4, "all_electrons_eV": 44.12, "VASP_eV": {"Pd and Cs_sv at 400 eV": 50.96, "Pd_pv and Cs_sv at 400 eV": 55.42, "Pd_sv_GW and Cs_sv_GW at 900 eV": 62.05}, "error_in_%": {"Pd and Cs_sv at 400 eV": 15.5, "Pd_pv and Cs_sv at 400 eV": 25.6, "Pd_sv_GW and Cs_sv_GW at 900 eV": 40.6}}, {"distance_Å": 1.5, "all_electrons_eV": 27.69, "VASP_eV": {"Pd and Cs_sv at 400 eV": 33.14, "Pd_pv and Cs_sv at 400 eV": 34.83, "Pd_sv_GW and Cs_sv_GW at 900 eV": 37.78}, "error_in_%": {"Pd and Cs_sv at 400 eV": 19.7, "Pd_pv and Cs_sv at 400 eV": 25.8, "Pd_sv_GW and Cs_sv_GW at 900 eV": 36.4}}, {"distance_Å": 1.6, "all_electrons_eV": 17.01, "VASP_eV": {"Pd and Cs_sv at 400 eV": 20.86, "Pd_pv and Cs_sv at 400 eV": 21.36, "Pd_sv_GW and Cs_sv_GW at 900 eV": 21.79}, "error_in_%": {"Pd and Cs_sv at 400 eV": 22.6, "Pd_pv and Cs_sv at 400 eV": 25.6, "Pd_sv_GW and Cs_sv_GW at 900 eV": 28.1}}, {"distance_Å": 1.8, "all_electrons_eV": 5.508, "VASP_eV": {"Pd and Cs_sv at 400 eV": 7.251, "Pd_pv and Cs_sv at 400 eV": 7.231, "Pd_sv_GW and Cs_sv_GW at 900 eV": 6.357}, "error_in_%": {"Pd and Cs_sv at 400 eV": 31.7, "Pd_pv and Cs_sv at 400 eV": 31.3, "Pd_sv_GW and Cs_sv_GW at 900 eV": 15.4}}, {"distance_Å": 2.0, "all_electrons_eV": 0.79, "VASP_eV": {"Pd and Cs_sv at 400 eV": 1.61, "Pd_pv and Cs_sv at 400 eV": 1.608, "Pd_sv_GW and Cs_sv_GW at 900 eV": 1.065}}, {"distance_Å": 2.2, "all_electrons_eV": -0.984, "VASP_eV": {"Pd and Cs_sv at 400 eV": -0.579, "Pd_pv and Cs_sv at 400 eV": -0.562, "Pd_sv_GW and Cs_sv_GW at 900 eV": -0.867}}, {"distance_Å": 2.4, "all_electrons_eV": -1.553, "VASP_eV": {"Pd and Cs_sv at 400 eV": -1.334, "Pd_pv and Cs_sv at 400 eV": -1.317, "Pd_sv_GW and Cs_sv_GW at 900 eV": -1.476}}]}, "notes_on_the_results": {"doubts": ["At 0.7, 0.8 Å a coupled-cluster amplitude is over 0.25, so one determinant describes the pair poorly, and MP2 and CCSD(T) are less sure there."]}, "run_times": ["a free atom's levels in PySCF, in r²SCAN and then Hartree–Fock, to choose its frozen core, 2 runs (1 atoms): 4 to 6 s each on 16 vCPUs (AMD EPYC).", "all-electron runs of a free atom in PySCF: a search of its configurations in r²SCAN, and then LDA, PBE0, ωB97M-V, Hartree–Fock, MP2 and CCSD(T), 2 runs (1 atoms): 43 to 70 s each on 16 vCPUs (AMD EPYC).", "all-electron runs of the pair at each distance in PySCF: a search of its configurations in r²SCAN, and then LDA, PBE0, ωB97M-V, Hartree–Fock, MP2 and CCSD(T) (2 atoms): 5,734 s on 32 vCPUs (AMD EPYC).", "a search of the pair's configurations, in all-electron Hartree–Fock in PySCF (2 atoms): 384 s on 32 vCPUs (AMD EPYC).", "all-electron runs of a free atom in PySCF, from each high-spin filling of its s and d orbitals: r²SCAN, LDA, PBE0, ωB97M-V, Hartree–Fock, MP2 and CCSD(T) (1 atoms): 49 s on 16 vCPUs (AMD EPYC).", "all-electron r²SCAN single points without spin in PySCF, of the pair and its atoms (2 atoms): 181 s on 16 vCPUs (AMD EPYC)."]}